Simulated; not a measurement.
{"formula": "CoCr2O4", "space_group": "Fd-3m", "property": "relaxed structure and ground state", "method": {"name": "HSEsol", "program": "dft", "in_general": "The crystal is relaxed with density functional theory in a plane-wave PAW code, using HSEsol, a hybrid of PBEsol with a quarter of exact exchange at short range, with spin. DFT starts from a learned potential's guess (PET-MAD or PET-OMat) where that lies near the starting structure, and from the starting structure too where the guess goes far. A few collinear magnetic orders are tried wherever a moment survives, and the relaxation keeps the starting symmetry unless such an order lowers it. All this is at 0 K, for perfectly ordered crystals, without zero-point energy, spin–orbit coupling, a Hubbard U or long-range dispersion forces. Here r²SCAN relaxes each crystal first and searches its magnetic orders. HSEsol then relaxes it again on a coarser k-mesh, and its energy is corrected to the usual mesh by the change that r²SCAN shows between the two. In HSE06, where we tested it, that leaves an error of about 2 meV per atom in an insulator, and up to 20 in a metal. Where both functionals give a crystal no moments and a gap of over 0.15 eV, and r²SCAN shows that the coarser mesh displaces its structure, that is corrected in the same way.", "caveats": ["The hcp Co that was compared keeps the crystal's symmetry. In our tests in HSE06, a state of its d orbitals with lower symmetry lay up to 0.11 eV per atom below that, though still above fcc Co.", "HSEsol keeps HSE06's screening length, which HSE06's authors chose partly by its agreement with 13 solids' measured band gaps, and this crystal may have been among them."]}, "notes": ["The hcp Co that was compared keeps the crystal's symmetry. In our tests in HSE06, a state of its d orbitals with lower symmetry lay up to 0.11 eV per atom below that, though still above fcc Co."], "values": {"volume_Å3_per_atom": 10.04, "density_g_per_cm3": 5.36, "formation_energy_eV_per_atom": -2.241, "band_gap_eV": 3.7, "least_direct_gap_eV": 3.72, "magnetic_order": "ferrimagnetic", "net_spin_moment_μB_per_formula_unit": 3.0, "largest_atomic_spin_moment_μB": 2.47}, "structure": {"origin_choice": 2, "cell": {"a": 8.252}, "sites": [["Co", "8a", 0.125, 0.125, 0.125], ["Cr", "16d", 0.5, 0.5, 0.5], ["O", "32e", 0.262, 0.262, 0.262]], "relaxed_in": "HSEsol", "starting_structure": "a measured one from the Crystallography Open Database", "before_relaxation": {"space_group": "Fd-3m", "origin_choice": 2, "cell": {"a": 8.335}, "sites": [["Co", "8a", 0.125, 0.125, 0.125], ["Cr", "16d", 0.5, 0.5, 0.5], ["O", "32e", 0.261, 0.261, 0.261]]}}, "measured": ["Measured at an unlisted temperature: a = 8.335 Å (Polyhedron, 1986; COD 9013147). The relaxed volume is 3.0% smaller. In the measured cell, the relaxed fractional coordinates put every atom within 0.02 Å of its measured place."], "notes_on_the_results": {"notes": ["Relaxed CoCr₂O₄: space group Fd-3m, 14 atoms in the primitive cell, 10.04 Å³ per atom, 5.36 g/cm³", "Neighbours: Co has 4 O at 1.96 Å [CoO₄ tetrahedron]. Cr has 6 O at 1.97 Å [CrO₆ octahedron, angles 84 to 96°]. O has 1 Co at 1.96 Å and 3 Cr at 1.97 Å. The shortest Cr–Cr distance is 2.92 Å, Co–Cr 3.42 Å and Co–Co 3.57 Å.", "Formation energy: −2.241 eV per atom, from ferromagnetic fcc Co (space group Fm-3m; HSEsol puts this form 172 meV per atom lower than hcp Co), antiferromagnetic bcc Cr (space group Im-3m) and O₂ molecules.", "Magnetism: ferrimagnetic, with a net moment of 3.00 μB per formula unit (μ₀M = 0.498 T). Spins are parallel out to 2.92 Å, and opposed in all of the Co–Cr pairs at 3.42 Å and in none of the Co–Co pairs at 3.57 Å. The moments within atomic spheres, whose radii are about 0.4 of each atom's shortest bond and so grow with it, are Co −2.47, Cr 2.44, O −0.03 μB. r²SCAN searched the magnetic orders from 11 collinear starts, and its best with opposed spins was then relaxed in HSEsol, as were parallel spins. In HSEsol it lies 58 meV per Co or Cr atom below them. In r²SCAN itself, the best order with opposed spins lies 83 meV per Co or Cr atom below parallel spins.", "r²SCAN had relaxed the crystal to 10.26 Å³ per atom.", "Band gap (HSEsol): 3.70 eV, indirect, from a point near k = (0.81, 0.33, 0.05) to a point near k = (0.9, 0, 0). At their nearest, the two edges' k-points lie 0.27 Å⁻¹ apart. Both edges belong to the majority spin. The least direct gap within one spin is 3.72 eV, at a point near k = (0.9, 0, 0). On this structure r²SCAN's gap is 1.69 eV, and its least direct gap within one spin is 1.71 eV. Here k is in the reciprocal axes of the conventional cell."]}, "run_times": {"this_calculation": ["r²SCAN single point, 17 runs: from 8 s (14 atoms, 4×4×4 k-mesh, spin-polarised) to 39 s (14 atoms, 4×4×4 k-mesh, spin-polarised, light settings) on 4 vCPUs, summing to 4.7 min.", "r²SCAN single point (28 atoms, 32 k-points, spin-polarised, light settings): 17 s on 16 vCPUs (Intel Xeon).", "r²SCAN relaxation, 3 runs (14 atoms, 4×4×4 k-mesh, spin-polarised): from 45 s (5 steps) to 68 s (4 steps) on 4 vCPUs, summing to 2.6 min.", "HSEsol single point, 4 runs (14 atoms, 4×4×4 k-mesh, spin-polarised): 31 s to 2.8 min each on 16 vCPUs, summing to 6.5 min.", "PBEsol+U single point, 4 runs (14 atoms, 16 k-points, spin-polarised): 4 to 10 s each on 4 vCPUs, summing to 24 s.", "PBEsol+U search for the lowest filling of the orbitals, 2 runs (14 atoms, 16 k-points, spin-polarised, light settings): 10 to 21 s each on 4 vCPUs.", "HSEsol relaxation, 2 runs (14 atoms, 4×4×4 k-mesh, spin-polarised, 4 steps): 87 s to 2.3 min each on 16 vCPUs.", "r²SCAN single point with band energies (14 atoms, 7×7×7 k-mesh, bands at 34 k-points, spin-polarised): 9 s on 16 vCPUs (AMD EPYC).", "r²SCAN single point with band energies, 2 runs (14 atoms, 7×7×7 k-mesh, spin-polarised): 17 s (bands at 6 k-points) and 21 s (bands at 20 k-points) on 4 vCPUs (AMD EPYC).", "HSEsol single point with band energies (14 atoms, 4×4×4 k-mesh, bands at 2 k-points, spin-polarised): 45 s on 16 vCPUs (AMD EPYC).", "Together these used 3.6 vCPU-hours."]}}